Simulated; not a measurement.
{"formula": "Zr3Mn", "space_group": "Immm", "property": "relaxed structure and formation energy", "method": {"name": "r²SCAN", "program": "dft", "known_error": "On magnetic metals in our tests, it missed measured formation enthalpies by 0.08 eV per atom and volumes by 2% on average. Its competing phases and elements may have used any of our builds. Put on one zero, their energies agreed within 0.13 meV per atom in nine of ten, but about one magnetic run in fifty ended in another state."}, "notes": ["A learned potential took the relaxation's first steps, and DFT finished it. No distortion of lower symmetry was looked for, except any that an order of spins or orbitals brings, so the crystal may be unstable against one.", "The hull is built from a list of measured and predicted phases of these elements, in the same method. Most of those were relaxed by a learned potential and then loosely by DFT, which in a few left the potential's cell as it was.", "In our tests the cohesive energies of 22 transition metals missed by 0.4 eV per atom on average, and a compound carries its elements' errors in proportion.", "The states at the Fermi level are averaged over about 0.1 eV.", "A label such as Zr1 counts that element's sites, in the structure's order.", "The formation energy is relative to ω-Zr (lower in r²SCAN than its usual form) and antiferromagnetic δ-Mn (lower in r²SCAN than its usual form).", "r²SCAN can give a metal moments that are too large, or that the real one lacks, and can choose the wrong order."], "caution": "Some of these results are doubtful; see the notes after them.", "structure": {"cell": {"a": 4.271, "b": 4.402, "c": 9.102}, "sites": [["Zr", "2a", 0, 0, 0], ["Zr", "4j", 0.5, 0, 0.2552], ["Mn", "2c", 0.5, 0.5, 0]], "relaxed_in": "r²SCAN", "before_relaxation": {"source": "a guess, made by putting other elements into a known structure and scaling its cell", "space_group": "Immm", "cell": {"a": 3.3, "b": 4.832, "c": 9.717}, "sites": [["Zr", "2a", 0, 0, 0], ["Zr", "4j", 0.5, 0, 0.2817], ["Mn", "2c", 0.5, 0.5, 0]]}}, "values": {"formation_energy_eV_per_atom": 0.043, "energy_above_hull_meV_per_atom": 107, "cohesive_energy_eV_per_atom": 5.03, "band_gap_eV": 0.0, "states_at_fermi_level_per_eV_per_atom": 0.97, "unenhanced_sommerfeld_coefficient_mJ_per_K2_per_mol_of_atoms": 2.28, "density_g_per_cm3": 6.38, "volume_Å3_per_atom": 21.39, "magnetic_order": "antiferromagnetic", "kind_of_order_is_decided_in_this_method": true, "net_moment_μB_per_formula_unit": 0.0, "dimensions_of_bonding": 3, "is_polar": false, "nearest_neighbours_Å": {"Zr–Mn": 3.07, "Zr–Zr": 3.07}, "neighbours": {"Zr1": "4 Mn at 3.07 Å and 8 Zr (4 at 3.13 and 4 at 3.16 Å) [cuboctahedron]", "Zr2": "8 Zr (4 at 3.07, 2 at 3.13 and 2 at 3.16 Å) and 4 Mn (2 at 3.09 and 2 at 3.20 Å) [cuboctahedron]", "Mn": "12 Zr (4 at 3.07, 4 at 3.09 and 4 at 3.20 Å) [cuboctahedron]"}, "lowest_mixture_of_other_formulas": [{"formula": "Zr", "share_of_atoms": 0.625}, {"formula": "ZrMn2", "space_group": "P6_3/mmc", "share_of_atoms": 0.375, "formation_energy_eV_per_atom": -0.171, "structure_is_from": "the Materials Project"}], "energy_above_that_mixture_meV_per_atom": 107}, "notes_on_the_results": {"notes": ["The crystal's relaxation moved far from the starting structure.", "Another structure of this formula, one built by analogy with a form of Zr₃Fe, in space group Cmcm, lies 29 meV per atom below the crystal. That structure has a formation energy of 0.014 eV per atom and 21.3 Å³ per atom, and is listed with 8 atoms in its primitive cell. On its own mesh of k-points, that structure's gap is zero in r²SCAN.", "Against the structure on which the magnetic orders were first compared, the lowest one's relaxation strains the crystal by up to 15.5% and shifts atoms by up to 0.09 Å."]}, "run_times": {"relaxation_and_ground_state": ["The learned potential PET-OMat, first guess at the structure, which DFT may not use (4 atoms): 10 s on 4 vCPUs (AMD EPYC).", "r²SCAN single point, 16 runs: from 7 s (4 atoms, 384 k-points, light settings) to 43 s (8 atoms, 216 k-points, spin-polarised, light settings) on 4 vCPUs (Intel Xeon), summing to 4.9 min.", "r²SCAN single point, 14 runs (spin-polarised): from 5 s (8 atoms, 240 k-points, light settings) to 32 s (16 atoms, 144 k-points, light settings) on 16 vCPUs, summing to 3.3 min.", "r²SCAN relaxation (4 atoms, 480 k-points, 5 steps): 18 s on 4 vCPUs (Intel Xeon).", "r²SCAN relaxation, 11 runs: from 7 s (4 atoms, 480 k-points, spin-polarised, 4 steps) to 72 s (8 atoms, 288 k-points, spin-polarised, 12 steps) on 16 vCPUs, summing to 3.9 min.", "r²SCAN single point, 7 runs (4 atoms, spin-polarised, light settings): from 24 s (360 k-points) to 54 s (480 k-points) on 4 vCPUs (Intel Xeon), summing to 4.0 min.", "r²SCAN single point with band energies (8 atoms, 512 k-points, bands at 246 k-points, spin-polarised): 35 s on 16 vCPUs (Intel Xeon).", "Together these used 2.7 vCPU-hours."]}}